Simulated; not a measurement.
{"formula": "SrCuSi4O10", "space_group": "P4/ncc", "property": "refractive index and optical absorption", "method": {"name": "r²SCAN by independent particles, moved to HSE06's gap, without excitons, local fields, phonons or spin–orbit coupling", "program": "dft", "known_error": "We have no test on magnets, and in our tests on 54 other crystals with direct gaps over 1.2 eV, it missed the refractive index measured below the gap by 3% on average."}, "notes": ["In a magnet one shift for all transitions is crude, and those within an ion's own shell, which colour many such crystals, are missing.", "The onsets share the error of HSE06's gap. In our tests on nine magnetic oxides of copper, HSE06's gap was always wider than the measured one, by 1.4 eV on average.", "The remaining notes are on the crystal's structure and ground state.", "r²SCAN can choose the wrong magnetic order, or give one to a crystal that really has none."], "caution": "Some of these results are doubtful; see the notes after them.", "values": {"refractive_index_at_long_wavelengths": 1.56, "electronic_permittivity": 2.44, "refractive_index_at_589_nm": 1.57, "refractive_index_at_589_nm_by_polarisation": {"across c": 1.58, "along c": 1.55}, "birefringence_at_long_wavelengths": 0.025, "birefringence_at_589_nm": 0.028, "abbe_number": 75, "onset_of_direct_absorption_at_1_per_μm_eV": 5.38, "onset_above_band_gap_eV": 0.68, "onset_of_direct_absorption_at_10_per_μm_eV": 6.38, "direct_absorption_at_589_nm_per_μm": 0, "efficiency_of_an_ideal_solar_cell_0.5_μm_thick_by_direct_absorption_percent": 0.0}, "measured": ["Measured: refractive index 1.59 (wesselsite, at 589 nm, along c).", "Measured: refractive index 1.63 (wesselsite, at 589 nm, in the basal plane).", "Measured: refractive index 1.628 (at 589 nm, middle principal value)."], "structure": {"origin_choice": 2, "cell": {"a": 7.378, "c": 15.669}, "sites": [["Sr", "4b", 0.75, 0.25, 0], ["Cu", "4c", 0.25, 0.25, 0.0887], ["Si", "16g", 0.008, 0.069, 0.3495], ["O", "8f", 0.5341, 0.4659, 0.25], ["O", "16g", -0.0013, 0.2132, 0.8695], ["O", "16g", 0.0158, 0.1356, 0.0863]], "relaxed_in": "r²SCAN", "starting_structure": "a measured one from the Crystallography Open Database"}, "ground_state": {"method": "r²SCAN", "program": "dft", "energy_above_hull_meV_per_atom": 5, "magnetic_order": "ferromagnetic", "kind_of_order_is_decided_in_this_method": false}, "notes_on_the_results": {"notes": ["Every transition is moved up by 2.50 eV, which makes the least direct gap 5.38 eV, as in HSE06. The band gap in HSE06 is 4.70 eV, and without a phonon or the flip of a spin nothing is absorbed between the two.", "The transition across r²SCAN's least direct gap, at M, is weak: its Kane energy 2|p|²/m is 0.01 eV, as a mean over polarisations (0.02 across c and 0.00 along c). Several states lie at each end, and the Kane energy is summed over those at one end. The first transition at that point whose mean Kane energy is 1 eV or more lies 2.81 eV higher.", "Some polarisation reaches 1 per μm at 5.38 eV, but from 5.83 to 6.06 eV none does, and only at 7.50 eV do they all. By axis, it is first reached at 5.38 eV across c and 7.50 eV along c. In between, the strongest absorption falls back to 0.00 per μm, at 5.92 eV.", "Up to 12 eV, the mean ε₂, smoothed, has peaks of 0.70 at 6.5 eV, 0.45 at 7.0 eV and 0.55 at 7.5 eV.", "A weaker band lies below the main absorption, and the onset at 1 per μm may be either's.", "The remaining notes are on the crystal's structure and ground state.", "The magnetic order is undecided, since the lowest states are too close to rank with confidence.", "Without a U, the gap in r²SCAN of a compound with moments on an open d shell can be several times too narrow."]}, "run_times": {"this_property": ["HSE06 single point with band energies (64 atoms, 8 k-points, bands at 4 k-points, spin-polarised): 88 s on 32 vCPUs (AMD EPYC).", "r²SCAN single point with independent-particle optics, 2 runs (64 atoms, 75 k-points, spin-polarised): 1.8 min (1 k-point for the optics, 118 empty bands) and 35 min (205 empty bands) on 16 vCPUs (AMD EPYC).", "Together these used 10 vCPU-hours."]}}